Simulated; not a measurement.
{"formula": "Ta2Nb3Fe", "space_group": "Cmmm", "property": "magnetocrystalline anisotropy and orbital moments", "method": {"name": "r²SCAN with spin–orbit coupling, in the projected form, by second variation, summed by tetrahedra", "program": "dft", "known_error": "On 20 ferromagnetic metals in our tests, given their measured structures and orders, it had the measured easy direction for 16 and the anisotropy constant within a factor of two for 10, but another order can reverse its sign. r²SCAN has no unique form for spins that can tilt. On 60 random magnets with small cells, in the DFT code but with smearing, older PAW data and coarser k-meshes, the spin–orbit part in its multicollinear form, which we trust less, differed from the projected form's by a median of 21%, and had the other sign for 6. In the projected form, second variation came within 10% of self-consistent runs for 56 of the 58 of those that had both."}, "notes": ["With so heavy an element, second variation can be a third off a self-consistent result.", "The anisotropy is for 0 K, and includes the dipolar energy. We haven't tested the orbital moments against measurements.", "An element's sites are numbered as they come in the structure.", "The remaining notes are on the crystal's structure and ground state.", "r²SCAN puts the magnetic metals Cr, Fe and Co too low in energy beside many of their compounds, so one that has been made can seem unstable, most of all where that element is among its competing phases.", "r²SCAN can give a metal moments that are too large, or that the real one lacks, and can choose the wrong order."], "values": {"anisotropy_constant_MJ_per_m3": 1.82, "anisotropy_energy_meV_per_magnetic_atom": 1.1, "easy_axis": "b", "hard_axis": "a", "direction_is_clear_of_the_k_point_error": true, "orbital_moments_μB": {"spins along b": {"Ta": -0.008, "Nb1": -0.023, "Nb2": 0.0, "Fe": 0.059}, "spins along c": {"Ta": -0.015, "Nb1": -0.03, "Nb2": -0.003, "Fe": 0.067}}}, "structure": {"cell": {"a": 4.666, "b": 13.311, "c": 3.256}, "sites": [["Ta", "4i", 0, 0.3397, 0], ["Nb", "2a", 0, 0, 0], ["Nb", "4j", 0, 0.1641, 0.5], ["Fe", "2c", 0.5, 0, 0.5]], "relaxed_in": "r²SCAN", "starting_structure": "a calculated one from the Alexandria database"}, "ground_state": {"method": "r²SCAN", "program": "dft", "energy_above_hull_meV_per_atom": 74, "magnetic_order": "antiferromagnetic"}, "notes_on_the_results": {"notes": ["In the calculated order, spins are parallel out to 6.51 Å, and opposed in all of the Fe–Fe pairs at 7.05 Å and in all at 7.77 Å. The real crystal's pattern can be another.", "Spin–orbit coupling is added to the collinear state by second variation. In r²SCAN the spin moments within atomic spheres are Ta ±0.15, Nb1 ±0.31, Nb2 ±0.06, Fe ±2.04 μB. The magnetic atoms are taken to be those of Fe.", "The easiest direction is b. Spins along c cost 1.15 meV per magnetic atom more, and along a, the hardest, 1.20. The barrier between the first two is K = 1.82 MJ/m³, to within about 0.09 from the k-points and how they are summed.", "In meV per magnetic atom, the energy along c less that along b is made of +1.27 from spin–orbit coupling in second variation with smearing, −0.10 from removing the smearing and −0.01 from the dipolar fields between the atoms (without a sample's shape). Half the change in each element's spin–orbit energy is Ta +1.31, Nb −0.17, Fe +0.08. That splits what two elements cause together equally between them, and would add up to the first part if second order were exact.", "Orbital moments are means over a site's atoms, projected on orthogonalised (Löwdin) atomic orbitals, in second variation, and positive where parallel to the atom's spin.", "The dipolar part is summed over the spin density of the run without spin–orbit coupling. It leaves out each atom's field on itself, taking an atom to be all the points that lie nearest to it.", "In its projected form, r²SCAN sees the spin density only along the direction that is being tested, so a tilt of the spins away from that direction has no exchange field.", "The finest k-mesh has 5,184 points. The directions' energies are summed on it by tetrahedra, which have no smearing but converge more slowly with the k-mesh. The density, the spin and orbital moments and the elements' shares have a Gaussian smearing of 0.1 eV. The PAW data and the cutoff, of 561 eV, are the defaults of the DFT code."]}, "run_times": {"this_property": ["r²SCAN single point (12 atoms, 192 k-points, spin-polarised): 71 s on 8 vCPUs (Intel Xeon).", "NumPy and SciPy, dipolar sum over the spin density: 10 s on 8 vCPUs (Intel Xeon).", "r²SCAN single point with force-theorem magnetic anisotropy, continued from the converged state, 2 runs (12 atoms, 192 k-points, spin-polarised): 9.8 min (1,536-point k-mesh for the non-self-consistent bands) and 23 min (5,184-point k-mesh for the non-self-consistent bands) on 8 vCPUs (Intel Xeon).", "Together these used 4.6 vCPU-hours."]}}